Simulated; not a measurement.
{"material": "amorphous SiO₂/largely crystalline HfO₂ with an oxide layer of 50% Ga and 50% V", "family": "dipole layers between amorphous silica and largely crystalline hafnia", "design": {"dopant": "V", "codopant": "Ga", "share": 50}, "added_cations_1e14_per_cm2": {"Ga": 3.63, "V": 3.63}, "method": "Learned potentials made this structure. NEP89 quenched the two films, and PET-MAD relaxed them, and then, with every mass set to 25 u, melted the middle of the stack at 5000 K, held it at 3200 K for 4.5 ps, cooled it to 1400 K in 9 ps and then to 100 K, and relaxed it. r²SCAN at 500 eV (PAW, Γ point, dipole correction) then relaxed it for up to 12 steps, towards 0.12 eV/Å. Atoms tagged 0 stayed where the potentials put them, and those tagged 2 moved as one body. The undoped stacks' and crystalline oxides' values were calculated beforehand in the DFT code, with the same PAW files. A threshold shift is the vacuum step of a blank, which is the same stack with a layer of HfO₂, less this stack's.", "check_against_measurements": "This method missed its check: for six elements, differences between mean shifts were 0.32 V off, where 0.25 was allowed and predicting no change gives 0.44. That supports a large change's direction, and not its size. The other quantities are unchecked. No measured shift was compared for Ga. No measured shift was compared for V.", "limits": "There is no silicon channel, gate metal or fixed charge, and the layer was put at the interface by hand. The potentials have no explicit long-range electrostatics. PET-MAD's energies favour large dipoles more than r²SCAN's do, so it probably exaggerates differences between layers. The slab's free faces can set its gap. The melt's height is fixed by an assumed volume for each oxide, which the added thickness mostly repeats.", "note": "This is one small glass. Its step scatters from glass to glass by 0.6 to 1.2 V, depending on the layer, so only the mean of many is a prediction. A state's shares are as the DFT code divides it among the atoms, and another division would give other shares.", "zero_of_the_shifts": "The blank only adds HfO₂ to HfO₂, which should shift nothing, yet its vacuum step lies 0.26 ± 0.05 V from that of the stack with no layer, for an unknown cause. So the zero of these shifts is unsure by about that much, and those from the blank were mostly more negative than the measured ones. This layer's mean shift is negative from the blank and positive from the stack with no layer, so the calculation doesn't show which way it moves a threshold.", "threshold_shift_of_all_cells_V": {"mean": -0.063, "standard_error": 0.073, "cells": 124, "mean_from_the_stack_with_no_layer": 0.216}, "r2SCAN": {"vacuum_step_hafnia_less_silica_eV": 0.39, "slab_gap_eV": 2.56, "highest_filled_state_shares": {"O": 0.95, "Si": 0.0, "Hf": 0.05, "Ga": 0.0, "V": 0.0}, "lowest_empty_state_shares": {"O": 0.26, "Si": 0.01, "Hf": 0.02, "Ga": 0.0, "V": 0.7}, "threshold_shift_V": -2.296, "largest_force_left_eV_per_angstrom": 0.1, "dopants": {"Ga": {"effective_coordination_number": 4.34, "oxygen_bond_angstrom": 1.877, "share_of_its_oxygens_on_Si": 0.38, "share_of_its_oxygens_on_Hf": 0.62}, "V": {"effective_coordination_number": 3.63, "oxygen_bond_angstrom": 1.709, "share_of_its_oxygens_on_Si": 0.12, "share_of_its_oxygens_on_Hf": 0.71}}, "Si_O_Si_bridges": 43, "oxygens_on_one_Si": 9, "O_O_bonds": 0}, "structure_from_the_learned_potentials": {"cell_angstrom": [10.5, 10.5, 30.0], "elements": "O O O O O Si O Si O O O O Si O Si O Si O Si O O O O Si O Si Si Si O Si O O O Si O Si Si O Si Si O O Si O O Si O Si O O O O O O O Si Si O O O O Si O O O O O O Si O O Si O Hf O O O O Hf Hf O O Hf O O Hf O O Hf O Hf O O O O O Hf O Hf O O O O O O O Hf O O O Hf Hf Hf O O Hf O Hf Hf O O O Hf Hf Hf O O O O O O Hf Hf Hf O O Hf O O O O O O Hf Ga O O Ga V O O O O O O V O O V O Ga O Ga V O O O O", "tags": "000101110101011001100000000101101110000000101101110011000101111110111101122221211211221121212222121122221221211221121212221111222112111211111212111111111111111111111111", "positions_angstrom": [[1.98, 3.914, 8.249], [7.871, 2.614, 8.367], [5.545, 5.747, 6.871], [5.29, 8.087, 10.705], [4.013, 0.08, 6.291], [2.183, 1.693, 12.266], [3.743, 5.289, 10.896], [0.838, 4.583, 12.155], [9.98, 6.447, 5.489], [6.921, 4.133, 12.865], [4.756, 4.007, 8.638], [6.164, 1.201, 11.394], [0.583, 4.335, 8.978], [7.209, 9.725, 9.901], [4.066, 8.727, 11.563], [0.914, 9.46, 9.228], [7.845, 2.907, 6.752], [1.247, 3.01, 12.355], [2.115, 10.38, 9.801], [8.814, 4.104, 6.23], [8.344, 1.584, 5.916], [6.611, 7.559, 8.548], [1.002, 4.284, 5.835], [5.262, 9.753, 6.907], [1.362, 9.98, 6.714], [8.335, 0.04, 6.439], [10.143, 5.045, 6.329], [8.711, 9.563, 13.669], [5.351, 8.254, 6.283], [6.145, 4.926, 14.07], [9.943, 0.064, 13.293], [2.798, 0.661, 8.542], [10.064, 5.048, 13.018], [7.472, 0.272, 11.1], [5.635, 1.156, 14.029], [9.176, 7.733, 6.127], [5.084, 4.227, 7.069], [10.095, 8.07, 7.424], [2.203, 3.553, 6.661], [0.196, 9.522, 7.78], [6.27, 3.27, 6.501], [4.989, 9.603, 8.494], [5.037, 0.972, 12.576], [9.394, 0.018, 7.694], [8.68, 1.189, 10.529], [4.889, 4.744, 10.007], [2.123, 1.965, 6.356], [3.533, 5.926, 12.472], [7.705, 9.882, 12.436], [6.359, 4.934, 10.383], [6.756, 10.362, 6.778], [8.835, 9.25, 5.51], [3.445, 7.518, 12.407], [4.543, 9.922, 12.495], [10.26, 2.956, 9.151], [2.582, 0.539, 6.943], [6.294, 7.138, 7.0], [3.032, 9.268, 10.484], [7.734, 7.048, 6.32], [4.768, 5.478, 13.376], [8.501, 3.721, 10.786], [7.548, 4.772, 11.508], [8.021, 6.27, 11.711], [2.102, 5.365, 12.829], [1.688, 0.965, 10.901], [10.331, 5.324, 7.932], [3.802, 1.991, 12.172], [0.793, 4.9, 10.51], [8.806, 2.57, 9.702], [4.392, 10.127, 17.508], [3.7, 4.014, 6.252], [6.024, 8.763, 9.441], [9.405, 0.821, 17.617], [1.774, 7.424, 22.983], [5.272, 0.74, 24.511], [0.024, 1.054, 22.685], [5.271, 3.548, 24.449], [1.746, 7.872, 20.903], [8.775, 2.173, 22.978], [5.468, 0.954, 18.664], [0.23, 1.938, 15.077], [1.772, 0.741, 24.506], [3.816, 3.368, 20.132], [4.936, 2.972, 18.373], [5.276, 8.801, 24.457], [5.275, 7.425, 22.988], [5.836, 4.114, 15.389], [0.276, 5.602, 19.241], [3.525, 10.089, 24.082], [8.771, 2.53, 20.955], [0.026, 10.091, 24.081], [8.507, 3.447, 16.446], [3.524, 1.055, 22.691], [8.774, 5.988, 24.508], [5.269, 5.987, 24.511], [7.028, 8.833, 22.506], [8.88, 9.466, 17.136], [0.024, 6.307, 22.689], [6.632, 3.33, 17.037], [5.299, 10.028, 20.205], [1.772, 5.987, 24.504], [3.524, 6.308, 22.688], [1.77, 3.548, 24.444], [7.023, 6.308, 22.696], [3.229, 5.073, 18.956], [3.517, 3.577, 22.494], [0.021, 4.837, 24.073], [8.643, 10.215, 20.489], [0.024, 8.828, 22.503], [7.269, 2.106, 18.951], [10.314, 3.952, 20.46], [3.52, 4.838, 24.075], [5.273, 2.173, 22.982], [3.88, 7.796, 18.648], [1.699, 6.733, 17.244], [7.025, 10.091, 24.087], [5.435, 2.302, 20.887], [1.773, 2.172, 22.975], [7.048, 9.015, 20.3], [1.777, 8.799, 24.452], [8.772, 3.549, 24.447], [0.019, 3.579, 22.49], [0.088, 9.136, 20.368], [5.208, 6.234, 19.068], [8.804, 6.594, 18.996], [9.917, 8.431, 18.583], [7.022, 3.582, 22.496], [7.024, 1.058, 22.697], [8.776, 8.8, 24.46], [1.758, 2.864, 20.515], [1.528, 1.532, 17.714], [7.022, 4.838, 24.08], [6.994, 3.671, 20.309], [3.545, 8.804, 20.35], [6.897, 4.862, 18.449], [8.779, 0.742, 24.508], [10.23, 2.675, 16.904], [1.99, 9.795, 19.352], [5.094, 7.501, 20.859], [9.941, 2.964, 18.86], [6.95, 7.308, 19.228], [3.532, 8.831, 22.501], [8.954, 7.681, 20.782], [8.775, 7.427, 22.988], [8.864, 6.408, 13.312], [7.194, 6.178, 14.458], [2.071, 0.668, 13.537], [8.949, 1.285, 19.45], [1.8, 1.076, 19.249], [5.281, 4.81, 20.525], [1.119, 4.171, 16.998], [6.221, 1.336, 16.708], [3.118, 8.449, 15.912], [9.246, 8.067, 13.799], [0.269, 9.809, 15.739], [0.606, 0.409, 14.541], [7.242, 9.799, 18.306], [5.815, 8.811, 15.687], [4.323, 8.502, 16.916], [8.057, 10.004, 15.123], [6.791, 7.196, 16.033], [3.511, 1.328, 19.581], [6.224, 0.105, 15.372], [1.662, 5.402, 18.07], [0.266, 0.72, 20.107], [8.358, 7.366, 16.937], [8.588, 5.054, 20.413], [5.303, 6.726, 16.985]]}, "structure_after_r2SCAN": {"cell_angstrom": [10.5, 10.5, 30.0], "elements": "O O O O O Si O Si O O O O Si O Si O Si O Si O O O O Si O Si Si Si O Si O O O Si O Si Si O Si Si O O Si O O Si O Si O O O O O O O Si Si O O O O Si O O O O O O Si O O Si O Hf O O O O Hf Hf O O Hf O O Hf O O Hf O Hf O O O O O Hf O Hf O O O O O O O Hf O O O Hf Hf Hf O O Hf O Hf Hf O O O Hf Hf Hf O O O O O O Hf Hf Hf O O Hf O O O O O O Hf Ga O O Ga V O O O O O O V O O V O Ga O Ga V O O O O", "tags": "000101110101011001100000000101101110000000101101110011000101111110111101122221211211221121212222121122221221211221121212221111222112111211111212111111111111111111111111", "positions_angstrom": [[1.98, 3.914, 8.249], [7.871, 2.614, 8.367], [5.545, 5.747, 6.871], [5.357, 8.208, 10.752], [4.013, 0.08, 6.291], [2.281, 1.837, 12.16], [3.779, 5.468, 10.815], [0.897, 4.699, 12.103], [9.98, 6.447, 5.489], [7.037, 4.379, 12.811], [4.756, 4.007, 8.638], [6.194, 1.244, 11.194], [0.583, 4.335, 8.978], [7.285, 9.748, 9.815], [4.116, 8.862, 11.578], [0.914, 9.46, 9.228], [7.845, 2.907, 6.752], [1.33, 3.133, 12.257], [2.109, 10.401, 9.805], [8.814, 4.104, 6.23], [8.344, 1.584, 5.916], [6.611, 7.559, 8.548], [1.002, 4.284, 5.835], [5.262, 9.753, 6.907], [1.362, 9.98, 6.714], [8.335, 0.04, 6.439], [10.143, 5.045, 6.329], [8.89, 9.778, 13.539], [5.351, 8.254, 6.283], [6.256, 5.234, 13.966], [10.152, 0.222, 13.127], [2.798, 0.661, 8.542], [10.12, 5.192, 12.933], [7.52, 0.321, 11.0], [5.784, 1.454, 13.826], [9.176, 7.733, 6.127], [5.084, 4.227, 7.069], [10.095, 8.07, 7.424], [2.203, 3.553, 6.661], [0.196, 9.522, 7.78], [6.27, 3.27, 6.501], [4.989, 9.603, 8.494], [5.114, 1.137, 12.434], [9.394, 0.018, 7.694], [8.745, 1.235, 10.495], [4.905, 4.798, 9.986], [2.123, 1.965, 6.356], [3.577, 6.079, 12.407], [7.795, 10.022, 12.367], [6.372, 5.037, 10.338], [6.756, 10.362, 6.778], [8.835, 9.25, 5.51], [3.463, 7.67, 12.416], [4.586, 10.095, 12.461], [10.26, 2.956, 9.151], [2.582, 0.539, 6.943], [6.294, 7.138, 7.0], [3.071, 9.326, 10.47], [7.734, 7.048, 6.32], [4.856, 5.661, 13.247], [8.502, 3.807, 10.724], [7.621, 4.942, 11.411], [8.169, 6.422, 11.528], [2.166, 5.477, 12.768], [1.712, 1.023, 10.874], [10.331, 5.324, 7.932], [3.888, 2.15, 11.963], [0.817, 4.976, 10.457], [8.805, 2.621, 9.695], [4.676, 10.626, 17.262], [3.7, 4.014, 6.252], [6.062, 8.793, 9.434], [9.662, 1.288, 17.417], [2.055, 8.012, 22.772], [5.552, 1.329, 24.3], [0.304, 1.642, 22.474], [5.551, 4.136, 24.238], [2.024, 8.429, 20.693], [9.055, 2.762, 22.767], [5.735, 1.441, 18.454], [0.328, 2.188, 14.881], [2.052, 1.329, 24.295], [4.078, 3.89, 19.896], [5.205, 3.444, 18.155], [5.556, 9.389, 24.246], [5.555, 8.013, 22.777], [5.96, 4.489, 15.312], [0.551, 6.087, 18.958], [3.805, 10.678, 23.872], [9.059, 3.072, 20.732], [0.306, 10.68, 23.87], [8.789, 3.951, 16.209], [3.804, 1.644, 22.48], [9.055, 6.577, 24.297], [5.55, 6.576, 24.3], [7.308, 9.421, 22.295], [9.112, 9.922, 16.983], [0.304, 6.896, 22.478], [6.941, 3.794, 16.892], [5.57, 10.569, 20.004], [2.053, 6.576, 24.293], [3.804, 6.896, 22.477], [2.051, 4.136, 24.233], [7.304, 6.897, 22.485], [3.479, 5.556, 18.67], [3.798, 4.166, 22.283], [0.302, 5.425, 23.862], [8.915, 10.736, 20.257], [0.304, 9.416, 22.292], [7.541, 2.625, 18.752], [10.606, 4.466, 20.231], [3.8, 5.426, 23.864], [5.553, 2.762, 22.771], [4.114, 8.311, 18.439], [1.972, 7.183, 16.922], [7.306, 10.679, 23.876], [5.707, 2.859, 20.673], [2.053, 2.761, 22.764], [7.31, 9.516, 20.104], [2.057, 9.387, 24.241], [9.053, 4.138, 24.236], [0.299, 4.167, 22.279], [0.351, 9.66, 20.16], [5.466, 6.772, 18.862], [9.071, 7.088, 18.805], [10.177, 8.907, 18.382], [7.302, 4.17, 22.285], [7.304, 1.647, 22.486], [9.056, 9.388, 24.249], [2.024, 3.406, 20.292], [1.818, 2.027, 17.471], [7.302, 5.427, 23.869], [7.263, 4.211, 20.12], [3.814, 9.353, 20.138], [7.169, 5.364, 18.246], [9.059, 1.33, 24.297], [10.491, 3.134, 16.677], [2.263, 10.302, 19.082], [5.369, 8.065, 20.64], [10.218, 3.462, 18.624], [7.221, 7.81, 19.028], [3.813, 9.42, 22.29], [9.218, 8.22, 20.581], [9.055, 8.015, 22.777], [8.961, 6.608, 13.167], [7.289, 6.516, 14.272], [2.258, 0.883, 13.48], [9.229, 1.807, 19.243], [2.07, 1.567, 19.015], [5.528, 5.347, 20.287], [1.38, 4.627, 16.706], [6.549, 1.799, 16.498], [3.345, 8.971, 15.693], [9.37, 8.265, 13.656], [0.473, 10.088, 15.644], [0.758, 0.653, 14.418], [7.469, 10.285, 18.119], [6.041, 9.236, 15.466], [4.547, 8.99, 16.704], [8.295, 10.356, 14.963], [7.016, 7.634, 15.839], [3.769, 1.836, 19.384], [6.468, 0.526, 15.222], [1.922, 5.868, 17.775], [0.56, 1.236, 19.906], [8.587, 7.82, 16.726], [8.88, 5.577, 20.205], [5.516, 7.202, 16.782]]}, "run_times": ["melt and quench of 2 cells with the learned potential PET-MAD, 64 runs (168 atoms): 2,579 to 6,578 s each on 4 vCPUs (AMD EPYC, Intel Xeon).", "r²SCAN relaxation, 128 runs (168 atoms): 126 to 1,663 s each on 16 vCPUs (AMD EPYC, Intel Xeon).", "HSE06 single point, 4 runs (168 atoms): 616 to 1,709 s each on 16 vCPUs (AMD EPYC, Intel Xeon)."]}